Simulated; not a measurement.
{"formula": "RbK3Cu2P2", "space_group": "Pm", "property": "refractive index and optical absorption", "method": {"name": "r²SCAN+rVV10 by independent particles, moved to HSE06's gap, without excitons, local fields, phonons or spin–orbit coupling", "program": "dft", "known_error": "In our tests on 54 crystals with direct gaps over 1.2 eV, it missed the refractive index measured below the gap by 3% on average, while Abbe numbers were about a quarter too high, and absorption near the edge was often only half the measured."}, "notes": ["The onsets share the error of HSE06's gap. In our tests on 80 compounds of Cu or Ag, HSE06 missed the measured gap by 0.35 eV on average, and was usually too narrow.", "The remaining notes are on the crystal's structure and ground state.", "The gap in r²SCAN+rVV10 is typically 20 to 30% too narrow, by our tests."], "caution": "Some of these results are doubtful; see the notes after them.", "values": {"refractive_index_at_long_wavelengths": 2.42, "electronic_permittivity": 5.85, "refractive_index_at_589_nm": 2.84, "refractive_index_at_589_nm_by_polarisation": {"at 34° from a": 2.42, "at 51° from c": 2.83, "along b": 3.21}, "birefringence_at_long_wavelengths": 0.39, "birefringence_at_589_nm": 0.793, "abbe_number": null, "onset_of_direct_absorption_at_1_per_μm_eV": 2.23, "onset_above_band_gap_eV": 0.36, "onset_of_direct_absorption_at_10_per_μm_eV": 2.57, "direct_absorption_at_589_nm_per_μm": 0.54, "efficiency_of_an_ideal_solar_cell_0.5_μm_thick_by_direct_absorption_percent": 17.6}, "structure": {"cell": {"a": 6.032, "b": 5.714, "c": 6.351, "beta": 106.67}, "sites": [["Rb", "1a", 0, 0, 0], ["K", "1a", 0.3456, 0, 0.6722], ["K", "1b", 0.0764, 0.5, 0.3662], ["K", "1b", 0.7354, 0.5, 0.6958], ["Cu", "2c", 0.5428, 0.251, 0.1863], ["P", "1a", 0.7605, 0, 0.4259], ["P", "1b", 0.3216, 0.5, 0.9476]], "relaxed_in": "r²SCAN+rVV10", "starting_structure": "a calculated one from the Open Quantum Materials Database"}, "ground_state": {"method": "r²SCAN+rVV10", "program": "dft", "energy_above_hull_meV_per_atom": 3, "magnetic_order": "none"}, "notes_on_the_results": {"notes": ["Every transition is moved up by 0.61 eV, which makes the least direct gap 1.91 eV, as in HSE06. The band gap in HSE06 is 1.86 eV, and without phonons nothing is absorbed between the two.", "The transition across r²SCAN+rVV10's least direct gap, at Γ, is weak: its Kane energy 2|p|²/m is 0.22 eV, as a mean over polarisations. The first transition at that point whose mean Kane energy is 1 eV or more lies 0.33 eV higher.", "Direct absorption that is under 1 per μm, but can still matter in a thick piece, begins at the least direct gap of 1.91 eV.", "Some polarisation reaches 1 per μm at 1.96 eV, and at 2.48 eV all of them do, a spread of 0.52 eV. The first polarisation lies at 25° from c and the last at 35° from a, 83° apart.", "Up to 9 eV, the mean ε₂, smoothed by 0.1 eV, has peaks of 7.6 at 3.0 eV, 9.4 at 4.1 eV and 6.5 at 5.0 eV.", "Light of 589 nm lies above the direct gap, so the index there is the real part of a complex one, which we haven't tested and which can change fast with the wavelength. The mean index rises by 0.4977 from 656 to 486 nm, for an Abbe number of 3.7, which doesn't count, since the crystal absorbs at or near those wavelengths.", "Sunlight (AM1.5G) offers 17.9 mA/cm² above the band gap of 1.86 eV, of which a film 500 nm thick on a mirror, with no reflection at its front, absorbs 12.3. With only the radiative loss of a perfect absorber with that gap, a film's efficiency would be 17.6%."]}, "run_times": {"this_property": ["HSE06 single point with band energies (8 atoms, 80 k-points, bands at 3 k-points): 39 s on 16 vCPUs (Intel Xeon).", "r²SCAN+rVV10 single point with independent-particle optics (8 atoms, 80 k-points, 81 bands, k·p interpolation between the k-points): 67 s on 4 vCPUs (Intel Xeon).", "r²SCAN+rVV10 single point with independent-particle optics (8 atoms, 80 k-points, 1 k-point for the optics, 13 empty bands): 61 s on 4 vCPUs (Intel Xeon).", "Together these used 19 vCPU-minutes."]}}